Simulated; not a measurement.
{"title": "2 P (top layer) → P₂(g) + a dimer vacancy, at the two atoms of one dimer (bare P and bare P) on Ge(001)-2×1", "sort": "desorption of a group V dimer", "process": "epitaxy on Ge from the vapour, or its doping, pretreatment or contamination", "equation": "2 P (top layer) → P₂(g) + a dimer vacancy", "surface": "Ge(001)-2×1: rows of dimers, eight to a cell. It is clean. The site is the two atoms of one dimer (P and P), which are bare.", "series": [{"series": "desorption of a group V dimer, as the crystal changes (reaction: 2 P (top layer) → P₂(g) + a dimer vacancy; face: (001)-2×1; cover of the other sites: none; at the two atoms of one dimer (bare P and bare P))", "what_changes": "the crystal", "here": "Ge"}, {"series": "desorption of a group V dimer, as the top layers change (reaction: 2 P (top layer) → P₂(g) + a dimer vacancy; crystal: Ge; face: (001)-2×1; cover of the other sites: none; at the two atoms of one dimer (bare P and bare P))", "what_changes": "the top layers", "here": "the crystal's own"}, {"series": "desorption of a group V dimer, as the reaction changes (crystal: Ge; face: (001)-2×1; cover of the other sites: none; site: the two atoms of one dimer)", "what_changes": "the reaction", "here": "2 P (top layer) → P₂(g) + a dimer vacancy, at the two atoms of one dimer (bare P and bare P)"}], "method": {"slab": "The slab has 7 atomic layers, and was built at the bulk's r²SCAN+rVV10 lattice constants. Its lowest two layers are held, as is the underside's ending of H. The top's reconstruction and cover were chosen, and weren't tested against others. For this record DFT relaxed all but the 64 held atoms of the slab's 144 (Ge₁₁₀P₂H₃₂), in a periodic cell of 16.00 by 16.00 Å at 90° (2.56 nm²) that is 22.5 Å high.", "dft": "Plane-wave PAW DFT in our DFT code, with a cutoff of 510 eV (around which the plane waves fade out), the single k-point (0.25, 0.25), Gaussian smearing of 0.02 eV and a dipole correction. Each gas is one molecule in a box, at the same cutoff. Structures were converged on r²SCAN+rVV10's own forces, to 0.03 eV/Å unless a doubt says otherwise, by our optimiser, in which a learned potential only chooses the next point. Each energy is then a single point with a search for lower electronic states, magnetic ones included. The values in HSE06-D3(BJ), rev-vdW-DF2 and RPBE are such single points on r²SCAN+rVV10's structures, and not those methods' own minima or saddles. RPBE has no dispersion term, so can put a state that dispersion binds, as it does a large adsorbed molecule, far too high.", "search": "Paths were searched with the potential PET-MAD (PET-MAD-S 1.6, learned from r²SCAN without spin), with D3(BJ) added. From 1 choice of reacting atoms it relaxed 80 poses with the bonds half made, tried to climb from 1 of them to saddles, and drove the bonds from 10 other starts, and found 10 paths, repeats included. One of the lowest paths was then tried in DFT. A lower path, or another reaction altogether, may exist.", "zero_point_terms": "They are harmonic, from the vibrations of 16 atoms at and around the reacting bonds, with all the others held. Each is for r²SCAN+rVV10's own states, and needn't suit a method whose value is between others."}, "known_errors": ["This sort of step hasn't been checked against measurements. Where 17 of our saddles' energies from the gas were set against experiments, mostly for small molecules on silicon and metals, r²SCAN+rVV10 was off by 0.38 eV on average (70% of their mean size), and too low in 16. On the same structures the error was 0.30 eV (55%) in rev-vdW-DF2, 0.28 eV (51%) in RPBE.", "In 94 random steps of this kind, a second search with two to four times the tries found a path more than 0.1 eV lower, or one with no barrier, in 6, where barriers averaged 1.0 eV. Six slower ones hadn't ended, and neither search can find a mechanism that wasn't among its routes.", "On our structures, mostly of non-metals, VASP's single points repeated 133 of r²SCAN+rVV10's barriers to 0.008 eV on average (1% of their mean size), and 159 reaction energies to 0.012 eV (1%). A finer k-mesh moved such values by under 0.01 eV on average (under 1%), and by 0.17 eV at most.", "Energies are electronic ones, extrapolated to no smearing, with no zero-point, thermal or entropy terms and no spin–orbit coupling. They hold for this slab and coverage, and the slab's size wasn't varied for this case."], "reacting_bonds": {"site_and_mechanism": "the two atoms leave together", "bonds_to_break": ["P11–Ge23", "P11–Ge27", "P12–Ge28", "P12–Ge24"]}, "outcome": "No saddle was found. The atoms were dragged into the product's bonding, and fell out of it when they were let go. So as far as it was followed, the step needs only the rise to the products apart. The rest of the way to the gas wasn't calculated.", "values": [{"quantity": "rise with no saddle", "definition": "The energy of the products apart less that of the surface before the step. r²SCAN+rVV10 found no saddle on the way. The other methods didn't test for one.", "eV": {"r²SCAN+rVV10": 4.29, "HSE06-D3(BJ)": 4.64, "rev-vdW-DF2": 3.42, "RPBE": 2.71}, "agreement": "The slab's 3 methods with dispersion span 1.22 eV, or 28% of r²SCAN+rVV10's value.", "zero_point_term_to_add_eV": {"r²SCAN+rVV10": -0.09}}, {"quantity": "reaction energy", "definition": "The energy of the products apart less that of the surface before the step. It's negative where the step releases energy. The surface after is the lowest of 3 relaxed forms.", "eV": {"r²SCAN+rVV10": 4.29, "HSE06-D3(BJ)": 4.64, "rev-vdW-DF2": 3.42, "RPBE": 2.71}, "agreement": "The slab's 3 methods with dispersion agree on the sign, and span 1.22 eV, or 28% of r²SCAN+rVV10's value. RPBE, without dispersion, has the same sign as r²SCAN+rVV10.", "zero_point_term_to_add_eV": {"r²SCAN+rVV10": -0.09}}], "notes": ["HSE06-D3(BJ)'s values are less sure, since the program warned of the surface after the step (gap may close)."], "states": {"about": "All of these are r²SCAN+rVV10's, unless a key names another method. An atom's number is its place in the cell, and a bonded neighbour is any atom within about 1.3 times the sum of the covalent radii, which at a saddle can be a mere contact. Energies count from the surface before the step, with any arriving gas far away. Bader's charges are left out where their basins were doubtful, and on a slab with covalent bonds between like atoms, where their signs can mislead. Löwdin's are on another scale, and are too positive by the electrons that their orbitals miss, as their mean shows. A slab's gap and edges are those of the whole thin slab at its k-points, surface states and underside included, so they aren't the material's own. Those points omit Γ, so they can overstate even the slab's gap, and serve only to compare states. Where a molecule has no bound empty level, its LUMO is a state of its box. The dipole is the whole cell's, and is positive where its positive end is on top.", "in_order": [{"state": "the surface before the step", "is": "a minimum", "energy_eV": 0.0, "lengths_Å": {"P11–Ge23": 2.41, "P11–Ge27": 2.41, "P12–Ge28": 2.41, "P12–Ge24": 2.41}, "bonded_neighbours_Å": {"P11": "P12 2.28, Ge23 2.41, Ge27 2.41", "P12": "P11 2.28, Ge28 2.41, Ge24 2.41", "Ge23": "P11 2.41, Ge39 2.46, Ge7 2.46, Ge38 2.50", "Ge24": "P12 2.41, Ge39 2.42, Ge40 2.50, Ge8 2.55", "Ge27": "P11 2.41, Ge43 2.45, Ge15 2.46, Ge42 2.50", "Ge28": "P12 2.41, Ge43 2.42, Ge44 2.50, Ge16 2.55"}, "loewdin_charges_e": {"P11": -0.02, "P12": -0.06, "Ge23": 0.05, "Ge24": 0.09, "Ge27": 0.05, "Ge28": 0.09, "mean of all atoms": 0.03}, "gap_eV": {"r²SCAN+rVV10": 0.71, "HSE06-D3(BJ)": 1.06}, "band_edges_from_the_vacuum_eV": {"r²SCAN+rVV10": {"highest_filled": -5.19, "lowest_empty": -4.48}, "HSE06-D3(BJ)": {"highest_filled": -5.28, "lowest_empty": -4.23}}, "dipole_e_Å": -0.23}, {"state": "the path's start", "is": "a minimum", "energy_eV": 0.0, "lengths_Å": {"P11–Ge23": 2.41, "P11–Ge27": 2.41, "P12–Ge28": 2.41, "P12–Ge24": 2.41}}, {"state": "the path's end", "is": "no minimum, but the point to which the atoms were dragged", "energy_eV": 3.91, "lengths_Å": {"P11–Ge23": 4.22, "P11–Ge27": 4.28, "P12–Ge28": 3.52, "P12–Ge24": 3.57}, "other_bonds_since_the_reactants": "Ge23–Ge27 formed"}, {"state": "the surface after the step", "is": "a minimum", "bonded_neighbours_Å": {"Ge23": "Ge38 2.49, Ge39 2.51, Ge7 2.51, Ge27 3.01", "Ge24": "Ge39 2.48, Ge40 2.49, Ge8 2.66", "Ge27": "Ge42 2.49, Ge15 2.51, Ge43 2.51, Ge23 3.01", "Ge28": "Ge43 2.48, Ge44 2.49, Ge16 2.66"}, "loewdin_charges_e": {"Ge23": 0.0, "Ge24": 0.02, "Ge27": 0.0, "Ge28": 0.01, "mean of all atoms": 0.03}, "gap_eV": {"r²SCAN+rVV10": 0.38, "HSE06-D3(BJ)": 0.62}, "band_edges_from_the_vacuum_eV": {"r²SCAN+rVV10": {"highest_filled": -5.05, "lowest_empty": -4.67}, "HSE06-D3(BJ)": {"highest_filled": -5.13, "lowest_empty": -4.51}}, "dipole_e_Å": -0.13, "other_bonds_since_the_reactants": "Ge23–Ge27 formed"}, {"state": "the leaving gas", "is": "a molecule of P₂", "bonded_neighbours_Å": {"P11": "P12 1.89", "P12": "P11 1.89"}, "loewdin_charges_e": {"P11": 0.09, "P12": 0.09, "mean of all atoms": 0.09}, "homo_lumo_gap_eV": {"r²SCAN+rVV10": 4.07, "HSE06-D3(BJ)": 4.73}}]}, "structures": {"about": "Positions in Å of the reacting groups and the atoms that hold them, with the vacuum along +z. The slab is periodic in its plane, so two bonded atoms may be printed a cell apart. The minima and saddles are r²SCAN+rVV10's.", "the path's start": "Ge7 9.05 4.02 14.94; Ge8 11.42 4.10 15.70; P11 8.91 8.00 15.38; P12 11.20 8.00 15.32; Ge15 9.05 11.98 14.94; Ge16 11.42 11.90 15.70; Ge23 8.17 6.14 14.04; Ge24 11.82 6.03 14.09; Ge27 8.17 9.86 14.04; Ge28 11.82 9.97 14.08; Ge38 6.00 6.03 12.79; Ge39 10.03 6.00 12.44; Ge40 13.98 6.03 12.82; Ge42 6.00 9.97 12.79; Ge43 10.03 10.00 12.44; Ge44 13.98 9.97 12.82", "the surface after the step": "Ge7 9.00 4.32 14.89; Ge8 11.38 4.36 15.67; Ge15 9.01 11.66 14.88; Ge16 11.39 11.63 15.70; Ge23 8.04 6.49 14.06; Ge24 11.92 6.46 14.14; Ge27 8.04 9.50 14.07; Ge28 11.92 9.54 14.14; Ge38 5.98 6.05 12.75; Ge39 10.03 6.13 12.58; Ge40 13.98 6.05 12.78; Ge42 5.98 9.96 12.75; Ge43 10.03 9.88 12.58; Ge44 13.97 9.94 12.78"}, "run_times": ["relaxations with the learned potential PET-MAD and D3(BJ) (144 atoms): 39 s on 8 vCPUs (AMD EPYC).", "r²SCAN+rVV10 relaxation in our DFT code, with the learned potential PET-MAD choosing the steps, 5 runs (142 to 144 atoms): 82 to 193 s each on 16 vCPUs (AMD EPYC).", "r²SCAN+rVV10 single point in our DFT code, with a search for lower electronic states, 8 runs (142 to 144 atoms): 173 to 1,246 s each on 16 vCPUs (AMD EPYC, Intel Xeon).", "search for the step's paths with the learned potential PET-MAD and D3(BJ) (144 atoms): 450 s on 16 vCPUs (Intel Xeon).", "r²SCAN+rVV10 search for saddles and their ends in our DFT code, with the learned potential PET-MAD choosing the steps (144 atoms): 4,745 s on 16 vCPUs (AMD EPYC).", "r²SCAN+rVV10 relaxation of a molecule in our DFT code, with the learned potential PET-MAD choosing the steps (2 atoms): 23 s on 8 vCPUs (AMD EPYC).", "r²SCAN+rVV10 single point of a molecule in our DFT code, with a search for lower electronic states (2 atoms): 25 s on 8 vCPUs (AMD EPYC).", "rev-vdW-DF2 single point of a molecule in our DFT code, with a search for lower electronic states (2 atoms): 14 s on 8 vCPUs (AMD EPYC).", "RPBE single point of a molecule in our DFT code, with a search for lower electronic states (2 atoms): 9 s on 8 vCPUs (AMD EPYC).", "HSE06-D3(BJ) single point of a molecule in our DFT code, with a search for lower electronic states (2 atoms): 12 s on 8 vCPUs (AMD EPYC).", "rev-vdW-DF2 single point in our DFT code, with a search for lower electronic states, 2 runs (142 to 144 atoms): 176 to 181 s each on 16 vCPUs (AMD EPYC).", "RPBE single point in our DFT code, with a search for lower electronic states, 2 runs (142 to 144 atoms): 126 to 168 s each on 16 vCPUs (AMD EPYC).", "HSE06-D3(BJ) single point in our DFT code, with a search for lower electronic states (144 atoms): 34 s on one H100.", "HSE06-D3(BJ) single point in our DFT code, with a search for lower electronic states (142 atoms): 31 s on one H200.", "r²SCAN+rVV10 force constants by finite differences in our DFT code, 2 runs (142 to 144 atoms): 1,788 to 2,379 s each on 16 vCPUs (AMD EPYC).", "r²SCAN+rVV10 force constants by finite differences in our DFT code (2 atoms): 28 s on 8 vCPUs (AMD EPYC)."]}